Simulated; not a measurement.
{"step": "RuO(MeCp)* → Ru(MeCp)* + O*", "abbreviations": {"MeCp": "methylcyclopentadienyl, C6H7"}, "face": "Ru(0001)", "about": "Part of a network of reactions for the thermal atomic layer deposition of Ru on itself. The slab was cut from the crystal at rev-vdW-DF2's lattice (a = 2.711, c = 4.276 Å), and is 6.4 Å thick, with its lowest 50% of atoms held. In rev-vdW-DF2's tests of this slab with Cl, CO and an adatom, a finer k-mesh than the energies' moved an energy of adsorption by up to 0.01 eV (0.5%), a wider cell (where the site was the same) by 0.01 eV (0.6%), and more held layers by 0.07 eV (3.3%), where the percentages are of those energies' mean size.", "method": "Plane-wave PAW DFT in our DFT code. rev-vdW-DF2 made the structures and vibrations, from starts that learned potentials proposed, and r²SCAN+rVV10, optB88-vdW and RPBE are single points on those structures. optB88-vdW is close kin to rev-vdW-DF2, so their agreement shows little, and RPBE has no dispersion, so it binds large fragments too weakly. A star marks what is adsorbed. Each fragment is alone in its cell on a clean face, where a film that grows is crowded and rough. Energies are electronic, with no zero-point energy unless they say so. The slab is Ru64, with its lowest 32 atoms held, in a cell of 1.02 nm² by 25 Å, with a dipole correction. Its k-mesh is 2×2 shifted for structures and 3×3 shifted for energies, which are extrapolated from a Gaussian smearing of 0.2 eV. Each energy had a search for lower electronic states. rev-vdW-DF2's also tested for a magnet, and the other methods have spin only where it found one. Wavenumbers are with the slab held still, so by the reduced mass the stretch of a bond to one of its atoms is too low, by up to about half where that atom is much the lighter. Reactants and products are each at their lowest found, and apart, from runs that aren't among those timed here. Atoms count as bonded within 1.22 times the sum of their covalent radii plus 0.1 Å, and hollows of different stacking aren't told apart.", "search": "The learned potential PET-MAD began 18 scans and 40 guesses with the bonds half made, and refined the lowest, which it also tried at 24 other places. Another learned potential climbed from 32 copies of the lowest tops. DFT tried 1 of the lowest paths, and a lower one may exist. Moves between sites and conformers are taken to be faster than the step. One calculator jumped between all these structures, which is the likely cause of any warning on its trajectory's energy.", "known_errors": ["Against 15 barriers of small molecules on Ru, Rh, Ir and NiAl, derived from measurements (three are those of functionals that match molecular beams, one of them RPBE), the mean absolute error was 0.41 eV (46% of the mean size) in rev-vdW-DF2, 0.50 (55%) in r²SCAN+rVV10, 0.35 (39%) in optB88-vdW and 0.16 (18%) in RPBE. On average rev-vdW-DF2 put the 7 from the gas 0.56 eV (77%) too low, the 5 splittings on the surface 0.29 eV (31%) too low and the 3 recombinations 0.28 eV (22%) too high. In rev-vdW-DF2, 29 differences between them of over 0.2 eV (0.87 on average) were 58% off, and 86% had the right sign. So rev-vdW-DF2 missed our pass mark (0.2 eV and 25%, with differences under 50% off and 85% right in sign). RPBE met it. Trends between faces are barely tested. No measured case had a halogen, a precursor or a large ligand, or was on Mo or a silicide.", "In all 26 whole reactions that were checked against tabulated enthalpies (of metal halides, carbonyls and RuO₄), all four methods put the way from the gaseous precursor to the film too far uphill, by a mean 1.6 to 1.9 eV a molecule (47% to 57% of the mean size). Their spread doesn't show this error, and how it's shared among the steps is unknown.", "A random 162 steps were searched again on PET-MAD alone, about three times as hard and from another seed. In rev-vdW-DF2 its top was over 0.1 eV lower (about 14% of a typical barrier) in 24, and that much higher in 11. Only 10 of the lower ones were converged saddles that lead to the products, and those were at most 0.5 eV lower.", "As a test of the program alone, VASP made r²SCAN+rVV10 single points on the same structures for 1099 steps of smaller fragments without spin. Its barriers differed from our DFT code's by a mean 0.004 eV (0.6% of their mean size), and by at most 0.03."], "outcome": "The top is a saddle that was converged on DFT's forces, with a negative curvature along its mode. DFT relaxations from its two sides gave the structures before and after it. Those could stop at 0.05 eV/Å, so either may be a shelf and no true minimum.", "top_above_the_reactants_eV": {"rev-vdW-DF2": 0.16, "r²SCAN+rVV10": 0.18, "optB88-vdW": 0.15, "RPBE": 0.18, "range": "0.03 eV, 18% of their mean size (0.03 eV without RPBE)"}, "reaction_energy_eV": {"rev-vdW-DF2": -0.64, "r²SCAN+rVV10": -0.69, "optB88-vdW": -0.65, "RPBE": -0.62, "range": "0.07 eV, 11% of their mean size (0.05 eV without RPBE)", "signs": "agree"}, "rates": {"about": "By transition-state theory, at kT/h over the highest in free energy of the top and the two sides, with no tunnelling, diffusion or count of equivalent paths. Where two fragments meet, a constant is per site, and is to be multiplied by both coverages. The adsorbate's atoms vibrate harmonically on a rigid slab, with imaginary modes and those under 50 cm⁻¹ raised to that, which understates the entropy of what is loosely bound.", "°C": [200, 300, 400], "forward": {"rev-vdW-DF2_zero_point_change_to_the_top_eV": -0.02, "rev-vdW-DF2_prefactor_over_the_top_at_300_°C_per_s": "4.3e+12", "log10_rate_constant_per_s": {"rev-vdW-DF2": [11.1, 11.4, 11.6], "r²SCAN+rVV10": [11.0, 11.3, 11.5], "optB88-vdW": [11.3, 11.6, 11.7], "RPBE": [10.9, 11.3, 11.5], "range": [0.4, 0.3, 0.2], "range_without_RPBE": [0.3, 0.3, 0.2]}}, "backward": {"rev-vdW-DF2_zero_point_change_to_the_top_eV": -0.02, "rev-vdW-DF2_prefactor_over_the_top_at_300_°C_per_s": "2.2e+12", "log10_rate_constant_per_s": {"rev-vdW-DF2": [4.0, 5.5, 6.5], "r²SCAN+rVV10": [3.3, 4.9, 6.0], "optB88-vdW": [4.1, 5.5, 6.6], "RPBE": [4.0, 5.5, 6.5], "range": [0.8, 0.6, 0.6], "range_without_RPBE": [0.8, 0.6, 0.6]}}}, "in_rev-vdW-DF2": {"apart": {"RuO(MeCp)*": "Ru to 4 Ru; O to 3 Ru", "Ru(MeCp)*": "Ru to 3 Ru", "O*": "O to 3 Ru"}, "along_the_path": {"before": {"eV_against_the_top_on_the_structures_mesh": -0.16, "parting_Ru1–O15_Å": 2.08, "bonded": "Ru to 4 Ru; O to 3 Ru"}, "top": {"eV_against_the_top_on_the_structures_mesh": 0.0, "parting_Ru1–O15_Å": 2.61, "bonded": "Ru to 3 Ru; O to 3 Ru"}, "after": {"eV_against_the_top_on_the_structures_mesh": -0.5, "parting_Ru1–O15_Å": 3.38, "bonded": "Ru to 4 Ru; O to 3 Ru"}}, "at_the_top": {"bonds_to_the_slab_Å": {"Ru1–Ru(s)": [2.5, 2.52, 2.68], "O15–Ru(s)": [2.01, 2.03, 2.05]}, "own_bonds_Å": {"Ru1–C6": 2.27, "C2–C6": 1.49, "Ru1–C7": 2.2, "C6–C7": 1.44, "Ru1–C9": 2.19, "C7–C9": 1.45, "Ru1–C11": 2.23, "C9–C11": 1.43, "Ru1–C13": 2.23, "C6–C13": 1.43, "C11–C13": 1.43}, "bader_charge_e": -0.57, "bader_charges_e": {"Ru1": 0.39, "C2": 0.04, "C6": -0.06, "C7": -0.1, "C9": -0.1, "C11": -0.1, "C13": -0.1, "O15": -0.89}, "work_function_eV": {"clean": 5.3, "with_it": 4.22}, "d_band_centre_of_the_bonded_atoms_when_clean_eV": -1.46, "largest_move_of_a_slab_atom_Å": 0.13, "wavenumbers_cm-1": "93i 35 46 64 68 136 173 189 239 304 329 346 359 363 441 547 565 610 779 802 825 847 870 906 958 1003 1009 1028 1042 1209 1218 1324 1350 1364 1367 1419 1431 1461 2920 2972 3012 3113 3124 3141 3152", "structure_Å": "Ru1 0.00 0.00 2.01; C2 2.87 -0.71 3.70; H3 2.80 -1.79 3.51; H4 3.52 -0.27 2.93; H5 3.35 -0.56 4.68; C6 1.52 -0.07 3.69; C7 1.22 1.28 3.31; H8 1.93 2.02 2.94; C9 -0.18 1.53 3.56; H10 -0.70 2.47 3.38; C11 -0.75 0.33 4.08; H12 -1.79 0.17 4.34; C13 0.29 -0.65 4.13; H14 0.16 -1.70 4.41; O15 -1.34 -2.12 1.28; Ru(s) -1.43 -0.52 0.02; Ru(s) 1.46 -0.59 0.04; Ru(s) -0.03 1.82 0.04; Ru(s) 0.06 -2.94 0.09; Ru(s) -2.78 -2.94 0.07"}}, "run_times": ["a search for a fragment's poses with the learned potential PET-MAD (79 atoms): 1,023 s on 16 vCPUs (Intel Xeon).", "a search for a step's saddles with the learned potential PET-MAD (79 atoms): 673 s on 16 vCPUs (AMD EPYC).", "rev-vdW-DF2 search for a saddle and its ends in our DFT code, with the learned potential PET-MAD choosing the steps (79 atoms): 569 s on 16 vCPUs (AMD EPYC).", "rev-vdW-DF2 relaxation of a slab in our DFT code (64 atoms): 29 s on 16 vCPUs (AMD EPYC).", "rev-vdW-DF2 single point on a slab in our DFT code, with a search for lower electronic states, 3 runs (64 to 79 atoms): 18 to 319 s each on 16 vCPUs (AMD EPYC).", "r²SCAN+rVV10 single point on a slab in our DFT code, with a search for lower electronic states, 2 runs (64 to 79 atoms): 115 to 650 s each on 16 vCPUs (AMD EPYC, Intel Xeon).", "optB88-vdW single point on a slab in our DFT code, with a search for lower electronic states, 2 runs (64 to 79 atoms): 35 to 52 s each on 16 vCPUs (AMD EPYC).", "RPBE single point on a slab in our DFT code, with a search for lower electronic states, 2 runs (64 to 79 atoms): 31 to 39 s each on 16 vCPUs (AMD EPYC).", "searches for saddles and their ends with a learned potential, and not DFT (79 atoms): 31 s on one shared H100.", "rev-vdW-DF2 force constants of an adsorbate by finite differences in our DFT code, 3 runs (79 atoms): 469 to 830 s each on 16 vCPUs (AMD EPYC, Intel Xeon)."]}